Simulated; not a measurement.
{"material": "amorphous SiO₂/largely crystalline HfO₂ with an oxide layer of 50% Gd and 50% Ho", "family": "dipole layers between amorphous silica and largely crystalline hafnia", "design": {"dopant": "Ho", "codopant": "Gd", "share": 50}, "added_cations_1e14_per_cm2": {"Gd": 3.63, "Ho": 3.63}, "method": "Learned potentials made this structure. NEP89 quenched the two films, and PET-MAD relaxed them, and then, with every mass set to 25 u, melted the middle of the stack at 5000 K, held it at 3200 K for 4.5 ps, cooled it to 1400 K in 9 ps and then to 100 K, and relaxed it. r²SCAN in VASP at 420 eV (PAW, Γ point, dipole correction) then relaxed it for up to 12 steps, towards 0.12 eV/Å. Atoms tagged 0 stayed where the potentials put them, and those tagged 2 moved as one body. A threshold shift is the vacuum step of a blank, which is the same stack with a layer of HfO₂, less this stack's. The learned potential is poor for open 4f shells, so it melted Y in place of Gd, and only the DFT relaxation tells the two apart. There Gd is trivalent, with its 4f electrons held in the core, so their levels are left out of the gap. The learned potential is poor for open 4f shells, so it melted Y in place of Ho, and only the DFT relaxation tells the two apart. There Ho is trivalent, with its 4f electrons held in the core, so their levels are left out of the gap. Our DFT code has no PAW file of Eu, Gd or Yb with 4f in the core, so VASP calculated these cells. The undoped ones are our DFT code's.", "check_against_measurements": "This method missed its check: for six elements, differences between mean shifts were 0.32 V off, where 0.25 was allowed and predicting no change gives 0.44. That supports a large change's direction, and not its size. The other quantities are unchecked. Measured with Gd alone, in other stacks: about −0.35 V from a cap of unknown dose, though +0.11 V without the gate's silicon overlayer (Caraveo-Frescas et al., Applied Physics Letters, 2012). No measured shift was compared for Ho.", "limits": "There is no silicon channel, gate metal or fixed charge, and the layer was put at the interface by hand. The potentials have no explicit long-range electrostatics. PET-MAD's energies favour large dipoles more than r²SCAN's do, so it probably exaggerates differences between layers. The slab's free faces can set its gap. The melt's height is fixed by an assumed volume for each oxide, which the added thickness mostly repeats.", "note": "This is one small glass. Its step scatters from glass to glass by 0.6 to 1.2 V, depending on the layer, so only the mean of many is a prediction. A state's shares are of its weight inside VASP's PAW spheres, and another division would give other shares.", "caution": "Some of these results are doubtful; see the notes after them.", "zero_of_the_shifts": "The blank only adds HfO₂ to HfO₂, which should shift nothing, yet its vacuum step lies 0.26 ± 0.05 V from that of the stack with no layer, for an unknown cause. So the zero of these shifts is unsure by about that much, and those from the blank were mostly more negative than the measured ones.", "threshold_shift_of_all_cells_V": {"mean": -0.358, "standard_error": 0.07, "cells": 127, "mean_from_the_stack_with_no_layer": -0.099}, "r2SCAN": {"vacuum_step_hafnia_less_silica_eV": -0.893, "slab_gap_eV": 4.29, "highest_filled_state_shares": {"O": 0.93, "Si": 0.0, "Hf": 0.05, "Ho": 0.01, "Gd": 0.01}, "lowest_empty_state_shares": {"O": 0.23, "Si": 0.05, "Hf": 0.48, "Ho": 0.1, "Gd": 0.14}, "threshold_shift_V": -0.458, "largest_force_left_eV_per_angstrom": 0.332, "dopants": {"Gd": {"effective_coordination_number": 4.76, "oxygen_bond_angstrom": 2.252, "share_of_its_oxygens_on_Si": 0.53, "share_of_its_oxygens_on_Hf": 0.47}, "Ho": {"effective_coordination_number": 5.86, "oxygen_bond_angstrom": 2.28, "share_of_its_oxygens_on_Si": 0.22, "share_of_its_oxygens_on_Hf": 0.74}}, "Si_O_Si_bridges": 43, "oxygens_on_one_Si": 10, "O_O_bonds": 0}, "structure_from_the_learned_potentials": {"cell_angstrom": [10.5, 10.5, 29.0], "elements": "O O O O Si O O Si O Si O Si O O O O O Si Si O O Si Si Si O Si O O O Si O O O Si Si O O O Si O Si O O Si O Si O O Si O O O O O Si O O O O O O Si O Si Si O O O Si O O Si O O Hf O O O O O Hf O Hf Hf O O O Hf Hf O Hf Hf O O Hf Hf O O O O O O O O O Hf O O Hf Hf O O O O O O O Hf O O O Hf Hf Hf O Hf Hf O O O Hf O O O Hf O O O Hf O Hf O Hf O O Ho O O O Ho O O Ho Gd O O Ho Gd O O Gd Gd O O", "tags": "11101010110011101010101001111111010100000111000000000001100111001111000111221212221211212222211111112212122121221211212111211122221221122111212211111111111111111111", "positions_angstrom": [[10.396, 5.581, 11.635], [7.864, 8.493, 9.506], [9.865, 1.878, 12.087], [5.884, 2.443, 5.519], [0.843, 1.358, 11.669], [0.564, 1.267, 5.434], [7.27, 2.075, 12.056], [8.22, 1.629, 8.319], [8.675, 6.106, 9.603], [3.847, 5.282, 10.38], [4.979, 0.571, 7.284], [3.121, 4.092, 7.702], [8.552, 10.364, 11.121], [0.013, 9.144, 9.603], [1.438, 7.609, 12.484], [8.508, 2.124, 5.28], [10.007, 8.959, 13.963], [9.2, 8.319, 5.896], [1.317, 8.311, 9.041], [8.0, 7.351, 5.29], [5.578, 1.143, 9.768], [5.835, 0.018, 8.538], [9.092, 9.036, 10.437], [1.862, 1.843, 8.796], [3.276, 1.653, 5.65], [4.226, 7.914, 9.062], [8.523, 2.109, 9.796], [3.11, 5.004, 9.0], [1.159, 6.893, 9.834], [1.285, 6.399, 11.38], [7.738, 5.751, 12.22], [2.676, 5.513, 11.523], [7.012, 6.582, 7.567], [8.927, 6.215, 11.235], [3.934, 6.487, 6.189], [2.858, 8.718, 9.465], [9.583, 1.3, 7.516], [5.411, 6.386, 5.494], [4.66, 1.943, 6.469], [0.157, 7.94, 5.247], [6.974, 6.236, 5.966], [0.905, 10.235, 12.024], [3.214, 2.057, 9.705], [7.978, 2.417, 15.352], [1.915, 0.639, 7.705], [9.534, 1.0, 5.912], [1.792, 3.168, 7.834], [2.84, 7.321, 5.33], [8.152, 7.243, 8.528], [7.395, 0.229, 8.131], [2.162, 9.77, 5.444], [4.149, 7.168, 7.63], [7.429, 4.682, 5.648], [3.195, 5.057, 6.414], [1.643, 8.293, 5.827], [4.618, 2.01, 12.153], [4.581, 6.747, 10.188], [9.048, 9.944, 5.645], [7.467, 2.858, 7.561], [9.142, 7.841, 11.578], [4.842, 3.98, 10.643], [8.512, 1.494, 11.304], [4.41, 3.12, 7.558], [1.981, 0.748, 6.059], [4.565, 2.173, 10.565], [0.838, 1.514, 10.005], [5.379, 9.045, 8.966], [1.916, 2.183, 12.483], [7.337, 3.072, 5.953], [9.196, 7.953, 7.499], [1.437, 8.235, 7.424], [0.928, 9.072, 13.168], [5.709, 8.302, 14.063], [0.554, 8.994, 20.049], [2.314, 0.49, 23.325], [0.561, 6.888, 23.749], [7.379, 6.271, 15.755], [2.317, 9.736, 21.741], [9.18, 0.534, 18.001], [5.815, 9.744, 21.737], [9.313, 0.491, 23.323], [5.814, 7.216, 21.938], [9.157, 9.664, 19.559], [5.814, 0.493, 23.322], [7.521, 3.549, 19.878], [7.418, 3.615, 14.442], [5.814, 1.966, 21.932], [7.844, 1.962, 18.475], [7.565, 8.33, 22.221], [7.565, 4.448, 23.694], [5.814, 5.743, 23.326], [0.566, 3.076, 22.223], [4.065, 4.447, 23.698], [0.596, 3.293, 20.212], [7.592, 7.303, 17.488], [0.582, 3.15, 16.667], [4.13, 0.492, 19.697], [4.018, 3.205, 20.113], [0.714, 5.047, 16.406], [6.126, 6.054, 18.317], [0.564, 4.446, 23.694], [9.315, 7.212, 21.928], [7.601, 0.589, 20.006], [7.567, 6.89, 23.748], [7.762, 8.806, 15.891], [7.565, 3.08, 22.22], [2.314, 7.209, 21.935], [2.25, 9.364, 14.121], [4.063, 8.328, 22.225], [9.544, 4.576, 19.565], [7.564, 9.698, 23.696], [0.563, 9.695, 23.692], [7.537, 8.513, 20.064], [2.314, 1.959, 21.933], [4.23, 8.483, 20.041], [5.916, 8.635, 17.908], [4.062, 6.889, 23.753], [5.534, 4.554, 19.536], [9.315, 1.962, 21.934], [8.881, 5.944, 18.3], [9.62, 3.166, 18.145], [2.254, 4.341, 19.614], [4.064, 3.079, 22.223], [4.286, 7.266, 17.994], [9.245, 8.413, 17.969], [2.492, 9.545, 19.57], [2.314, 5.739, 23.326], [5.814, 4.494, 21.739], [4.063, 1.639, 23.749], [4.065, 9.697, 23.698], [3.987, 1.801, 18.112], [7.563, 1.64, 23.747], [9.312, 9.739, 21.738], [1.65, 1.692, 15.533], [5.902, 9.926, 19.626], [9.315, 4.489, 21.737], [0.564, 1.637, 23.752], [0.785, 5.703, 19.348], [2.317, 10.305, 16.076], [2.407, 7.938, 18.3], [9.314, 5.742, 23.32], [3.805, 5.702, 19.305], [0.565, 8.325, 22.22], [2.316, 4.488, 21.742], [2.326, 0.364, 18.043], [5.894, 4.603, 16.023], [7.321, 2.918, 16.775], [7.468, 0.88, 15.136], [9.581, 2.231, 15.538], [0.478, 7.014, 17.579], [4.252, 6.294, 16.254], [5.141, 3.511, 17.891], [3.383, 2.343, 13.985], [9.436, 10.194, 15.878], [3.887, 8.95, 16.215], [2.295, 3.123, 17.968], [5.868, 10.072, 16.026], [7.736, 7.606, 14.034], [0.78, 9.15, 16.43], [6.033, 0.835, 18.012], [3.803, 7.604, 14.533], [6.324, 3.825, 12.615], [4.703, 4.09, 14.193], [4.163, 1.183, 16.07]]}, "structure_after_r2SCAN": {"cell_angstrom": [10.5, 10.5, 29.0], "elements": "O O O O Si O O Si O Si O Si O O O O O Si Si O O Si Si Si O Si O O O Si O O O Si Si O O O Si O Si O O Si O Si O O Si O O O O O Si O O O O O O Si O Si Si O O O Si O O Si O O Hf O O O O O Hf O Hf Hf O O O Hf Hf O Hf Hf O O Hf Hf O O O O O O O O O Hf O O Hf Hf O O O O O O O Hf O O O Hf Hf Hf O Hf Hf O O O Hf O O O Hf O O O Hf O Hf O Hf O O Ho O O O Ho O O Ho Gd O O Ho Gd O O Gd Gd O O", "tags": "11101010110011101010101001111111010100000111000000000001100111001111000111221212221211212222211111112212122121221211212111211122221221122111212211111111111111111111", "positions_angstrom": [[10.533, 5.528, 11.572], [7.894, 8.465, 9.546], [9.974, 1.849, 12.099], [5.884, 2.443, 5.519], [0.984, 1.435, 11.66], [0.564, 1.267, 5.434], [7.352, 1.892, 12.094], [8.22, 1.629, 8.319], [8.776, 6.082, 9.515], [3.939, 5.245, 10.339], [4.979, 0.571, 7.284], [3.121, 4.092, 7.702], [8.71, 10.288, 11.167], [0.089, 9.102, 9.598], [1.648, 7.637, 12.267], [8.508, 2.124, 5.28], [10.403, 8.947, 13.804], [9.2, 8.319, 5.896], [1.379, 8.27, 9.031], [8.0, 7.351, 5.29], [5.608, 1.131, 9.748], [5.835, 0.018, 8.538], [9.18, 8.98, 10.42], [1.862, 1.843, 8.796], [3.276, 1.653, 5.65], [4.274, 7.898, 9.058], [8.546, 2.047, 9.817], [3.146, 5.002, 8.99], [1.242, 6.81, 9.741], [1.416, 6.351, 11.296], [7.863, 5.686, 12.069], [2.787, 5.45, 11.488], [7.012, 6.582, 7.567], [9.071, 6.142, 11.133], [3.934, 6.487, 6.189], [2.907, 8.693, 9.475], [9.583, 1.3, 7.516], [5.411, 6.386, 5.494], [4.66, 1.943, 6.469], [0.157, 7.94, 5.247], [6.974, 6.236, 5.966], [1.2, 10.32, 11.924], [3.238, 2.01, 9.674], [8.464, 2.533, 15.106], [1.915, 0.639, 7.705], [9.534, 1.0, 5.912], [1.792, 3.168, 7.834], [2.84, 7.321, 5.33], [8.152, 7.243, 8.528], [7.395, 0.229, 8.131], [2.162, 9.77, 5.444], [4.149, 7.168, 7.63], [7.429, 4.682, 5.648], [3.195, 5.057, 6.414], [1.643, 8.293, 5.827], [4.7, 1.986, 12.095], [4.673, 6.714, 10.154], [9.048, 9.944, 5.645], [7.467, 2.858, 7.561], [9.276, 7.761, 11.528], [4.921, 3.931, 10.535], [8.624, 1.41, 11.329], [4.41, 3.12, 7.558], [1.981, 0.748, 6.059], [4.593, 2.162, 10.519], [0.847, 1.582, 10.002], [5.418, 9.029, 8.943], [2.054, 2.298, 12.432], [7.337, 3.072, 5.953], [9.196, 7.953, 7.499], [1.437, 8.235, 7.424], [1.302, 9.099, 12.998], [6.186, 8.481, 13.919], [1.109, 9.015, 19.714], [2.886, 0.535, 22.973], [1.133, 6.933, 23.398], [7.879, 6.366, 15.554], [2.889, 9.781, 21.389], [9.803, 0.676, 17.781], [6.387, 9.789, 21.386], [9.885, 0.536, 22.971], [6.386, 7.262, 21.586], [9.726, 9.741, 19.248], [6.386, 0.538, 22.97], [8.078, 3.592, 19.574], [7.825, 3.703, 14.206], [6.386, 2.012, 21.58], [8.389, 2.032, 18.198], [8.137, 8.375, 21.869], [8.137, 4.493, 23.342], [6.386, 5.788, 22.974], [1.138, 3.121, 21.871], [4.637, 4.492, 23.346], [1.168, 3.342, 19.872], [8.122, 7.408, 17.26], [1.06, 3.25, 16.401], [4.681, 0.523, 19.358], [4.572, 3.232, 19.774], [1.228, 5.137, 16.113], [6.689, 6.116, 18.069], [1.136, 4.491, 23.343], [9.887, 7.257, 21.577], [8.138, 0.635, 19.688], [8.139, 6.935, 23.396], [8.244, 8.919, 15.684], [8.137, 3.125, 21.869], [2.886, 7.254, 21.583], [2.676, 9.359, 13.874], [4.635, 8.373, 21.873], [10.123, 4.663, 19.263], [8.136, 9.743, 23.344], [1.135, 9.74, 23.34], [8.107, 8.561, 19.709], [2.886, 2.004, 21.582], [4.794, 8.534, 19.715], [6.432, 8.701, 17.611], [4.634, 6.934, 23.401], [6.085, 4.589, 19.221], [9.887, 2.007, 21.582], [9.448, 6.081, 18.074], [10.15, 3.278, 17.851], [2.819, 4.38, 19.282], [4.636, 3.124, 21.871], [4.839, 7.312, 17.777], [9.791, 8.548, 17.633], [3.038, 9.583, 19.248], [2.886, 5.784, 22.975], [6.386, 4.54, 21.388], [4.636, 1.684, 23.397], [4.638, 9.742, 23.346], [4.523, 1.861, 17.8], [8.135, 1.686, 23.395], [9.884, 9.784, 21.386], [2.042, 1.675, 15.322], [6.449, 9.993, 19.29], [9.887, 4.534, 21.385], [1.136, 1.682, 23.401], [1.364, 5.738, 19.022], [2.817, 10.343, 15.826], [2.959, 7.966, 18.019], [9.886, 5.787, 22.969], [4.374, 5.735, 19.034], [1.137, 8.37, 21.868], [2.888, 4.533, 21.39], [2.852, 0.415, 17.762], [6.405, 4.697, 15.788], [7.862, 3.048, 16.547], [7.967, 0.992, 14.935], [10.072, 2.398, 15.254], [1.007, 7.109, 17.323], [4.806, 6.372, 16.028], [5.655, 3.584, 17.574], [3.626, 2.519, 13.885], [9.966, 10.284, 15.674], [4.393, 9.048, 15.955], [2.839, 3.186, 17.626], [6.368, 10.137, 15.692], [8.213, 7.727, 13.825], [1.333, 9.138, 16.179], [6.581, 0.911, 17.695], [4.287, 7.658, 14.307], [6.562, 3.802, 12.456], [5.061, 4.178, 14.044], [4.611, 1.266, 15.776]]}, "notes_on_the_results": {"known_limit": "Where our DFT code holds a lanthanide's 4f shell in the core, it uses pslibrary's PAW files with an added f projector. That projector was set by agreement with VASP, so a repeat in VASP isn't wholly independent. "}, "run_times": ["melt and quench of 2 cells with the learned potential PET-MAD, 64 runs (164 atoms): 2,110 to 5,670 s each on 4 vCPUs (AMD EPYC, Intel Xeon).", "r²SCAN relaxation in VASP, 128 runs (164 atoms): 1,532 to 10,243 s each on 16 vCPUs (AMD EPYC, Intel Xeon).", "HSE06 single point in VASP, 4 runs (164 atoms): 1,679 to 2,540 s each on 16 vCPUs (AMD EPYC, Intel Xeon)."]}